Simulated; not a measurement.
{"formula": "La2CuScSe5", "space_group": "Cmc2_1", "property": "orbital make-up of the electronic states", "method": {"name": "r²SCAN, with Löwdin's projections of the states", "program": "our DFT code", "known_error": "In our tests on 61 crystals, our DFT code and VASP agreed within 0.05 eV on a centre and 1 point on a share nine times in ten, but another choice of orbitals often changes a share by 10 to 60% of itself, and typically moves a centre by 0.1 eV, or by 0.3 for an early metal's d and 0.7 for a metal's p."}, "notes": ["Our DFT code projects the states on free atoms' orbitals, made orthogonal by Löwdin's method, and our own script averages over energy, so counts and shares are approximate.", "A shell's centre is the mean energy of the middle 80% of its filled states, over all its element's atoms, and its marks are the means around their 10% and 90% points. Its count includes its share of the bonds, so a formally empty shell has one too.", "The shares of the highest filled and the lowest empty state are means over any states that are degenerate with them. Those within 0.3 eV can differ, since a flatter band nearby can outweigh that state.", "The rest of the states lies in shells that aren't named, such as most elements' outer s, or in no orbital, as between the atoms. Most metals' empty p shells aren't projected on, so their neighbours' counts and shares take in part of that weight.", "The d shells of La and Sc are wide enough to take in part of the neighbours' states, so their weight in the filled states can be too high.", "The f shell of La is empty in the free atom, so its count is mixed in from other states, and its weight in the filled states depends much on the projection.", "r²SCAN puts the empty f levels of La too low, so their share of the lowest empty states can be too high.", "These states are calculated without spin–orbit coupling, which would split Se 4p.", "The remaining notes are on the crystal's structure and ground state.", "r²SCAN puts Cu's and Ag's filled d levels too high, so such a compound's gap is typically 0.6 to 1.1 eV too narrow, and can close."], "values": {"filled_shells": {"La 5d": {"electrons_per_atom": 1.8, "centre_eV": null, "lower_mark_eV": null, "upper_mark_eV": -1.5}, "La 4f": {"electrons_per_atom": 0.2, "centre_eV": -2.2, "lower_mark_eV": -3.8, "upper_mark_eV": -0.7}, "Cu 3d": {"electrons_per_atom": 9.7, "centre_eV": -2.08, "lower_mark_eV": -3.6, "upper_mark_eV": -0.8}, "Sc 3d": {"electrons_per_atom": 1.7, "centre_eV": null, "lower_mark_eV": null, "upper_mark_eV": -0.9}, "Se 4p": {"electrons_per_atom": 4.7, "centre_eV": -3.07, "lower_mark_eV": -4.7, "upper_mark_eV": -1.2}}, "shares_within_0.3_eV_of_the_valence_band_top_percent": {"Se 4p": 49, "Cu 3d": 33, "Sc 3d": 8, "La 5d": 5, "La 4f": 2, "the rest": 3}, "shares_within_0.3_eV_of_the_conduction_band_bottom_percent": {"Sc 3d": 33, "La 5d": 30, "Se 4p": 16, "La 4f": 10, "Cu 3d": 6, "the rest": 6}, "shares_of_the_highest_filled_state_percent": {"Se 4p": 55, "Cu 3d": 33, "Sc 3d": 7, "La 5d": 1, "La 4f": 1, "the rest": 2}, "shares_of_the_lowest_empty_state_percent": {"Sc 3d": 46, "La 5d": 25, "La 4f": 10, "Se 4p": 8, "Cu 3d": 3, "the rest": 6}}, "structure": {"cell": {"a": 4.074, "b": 17.507, "c": 12.113}, "sites": [["La", "4a", 0, 0.1115, 0], ["La", "4a", 0, 0.1253, 0.3783], ["Cu", "4a", 0, 0.4332, 0.238], ["Sc", "4a", 0, 0.1923, 0.6769], ["Se", "4a", 0, 0.0471, 0.6348], ["Se", "4a", 0, 0.2891, 0.0253], ["Se", "4a", 0, 0.3072, 0.3315], ["Se", "4a", 0, 0.3511, 0.6856], ["Se", "4a", 0, 0.499, 0.9101]], "relaxed_in": "r²SCAN", "starting_structure": "a calculated one from the Alexandria database"}, "ground_state": {"method": "r²SCAN", "program": "our DFT code", "energy_above_hull_meV_per_atom": 0, "magnetic_order": "none"}, "notes_on_the_results": {"notes": ["Part of La 5d lies far down, among the s bands, which pull its lower mark down to −11.4 eV, and can pull its centre too, which comes out at −3.90 eV, so neither is given as a value.", "Part of Sc 3d lies far down, among the s bands, which pull its lower mark down to −8.4 eV, and can pull its centre too, which comes out at −2.96 eV, so neither is given as a value.", "Energies are from the valence-band top, and states are counted down to −12 eV, or −17 for La 5d, Sc 3d and Se 4p. A shell may have gaps between its marks, so its centre is a mean and needn't be a level. Weight in a distant band can pull a mark far out, and the centre too."]}, "run_times": {"this_property": ["Our DFT code, r²SCAN single point with density of states (18 atoms, 192 k-points, 980-point k-mesh for the density of states): 2.7 min on 16 vCPUs (AMD EPYC)."]}}